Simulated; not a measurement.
{"conductor": "RhAl (CsCl type)", "space_group": "Pm-3m (221)", "shape": "a free-standing (111) film with both faces ending in Al", "atoms_in_the_bare_cut's_repeat": "Al7Rh6", "nominal_thickness_nm_at_r²SCAN's_lattice": 1.12, "series": ["The (111) films of RhAl (CsCl type) with both faces ending in Al", "Conductors' bare films of about 1.15 nm in thickness"], "about": "The ballistic conductance counts the channels that are open along the current, with the atoms at rest. It's the most that this perfect periodic structure could pass, with ideal contacts, and isn't a resistivity: a real line conducts far less once it's longer than a mean free path, and roughness can scatter its surface's states most.", "method": "Plane-wave PAW DFT in VASP, in r²SCAN, PBEsol, RPBE and PBEsol+SOC, at 450 eV, with the datasets Al and Rh_pv, about 15 Å of vacuum and no dipole correction. The structure is r²SCAN's, and in PBEsol and RPBE it's scaled evenly to that method's own bulk volume, without being relaxed again. PBEsol+SOC adds spin–orbit coupling to PBEsol's converged potential, without further self-consistency. The self-consistent run, which gives the work function, has a Gaussian smearing of 0.06 eV, and k-points that span 60 Å or more. In its fixed potential we took the bands and their slopes at 556 k-points in r²SCAN, on a mesh that is 3 times as fine near the Fermi level. Our own script then continued each level linearly across its cell of that mesh, found the chemical potential at 300 K, and averaged the number of open channels over the electrons' energies. The bulk's values are calculated likewise, along the same direction. The nominal thickness is that of a layer that holds the conductor's atoms at the bulk's mean volume for an atom. The excess energy is at 0 K, over as much of the bulk crystal as its atoms make, with the rest as Al metal. That is a lower bound, as the conductor may form a richer compound before it can stand beside that element. 1 fΩ m² is 10⁻¹⁵ Ω m², and one quantum is 77.5 µS.", "structure_found_by": "It's a flat cut through the crystal. It keeps r²SCAN's bulk lattice along its plane, in the shortest repeat. PBEsol relaxed all its atoms, both as cut and from a shaken start with no symmetry. The shaken one ended no lower, to within 6 meV, so r²SCAN then relaxed the other. Longer repeats and other packings weren't searched, so it needn't be the lowest form, and a real film might reconstruct or break up. r²SCAN's relaxation has 0.1 eV of smearing, and k-points that span 40 Å or more. With those it also tried a start with parallel moments and one with mixed signs. No moment of 0.1 μB stayed that lowers the cell by 3 meV, so the final runs start with no spin.", "tests": "Our sums gave free electrons' exact conductance within 1% in one, two and three dimensions, but they can miscount at a node or a small gap, usually upwards, unless the mesh there is very fine. Several metals' bulk conductances are within about 1% of those that a second code, our DFT code, gave by another method, and CoSi's and CuAl2's within 3%. A finer mesh moved most tested bulks' by at most about 1%. In seven films, of Cu, Ru, Mo, NiAl, MoP, CoSi and NbAs, a cutoff of 600 eV, 5 Å more vacuum, denser k-points or a finer mesh for the bands moved r²SCAN's conductance by at most 1.1%, its excess energy by 0.4% and its work function by 0.03 eV (0.7%). ", "lab_check": "The conductance hasn't been checked against measurements. The work functions missed our check, on 24 clean faces of ten elements, in films of 1.5 nm or more, against Derry, Kern and Worth's recommended values (as arXiv:1902.07811 quotes them). On average r²SCAN's were 0.28 eV (5.9%) off, PBEsol's 0.20 eV (4.2%) and RPBE's 0.41 eV (8.7%), mostly too low, where our mark was 5%. Their changes between faces were 38 to 43% off, against a mark of 35%, though about 89% had the right sign.", "results": {"r²SCAN": {"ballistic_conductance_along": {"[10-1]": {"in_quanta_of_2e2_over_h_per_nm_of_width": 8.69, "per_area_of_the_cross_section_per_fOhm_m2": 0.602, "the_bulk's_per_fOhm_m2": 0.412, "over_the_bulk's": 1.46, "quanta_with_the_chemical_potential_shifted_by_eV": {"-0.2": 8.52, "-0.1": 8.78, "+0.1": 7.42, "+0.2": 5.61}, "conductivity_over_the_bulk's_if_all_states_had_one_lifetime": 0.971}, "[1-21]": {"in_quanta_of_2e2_over_h_per_nm_of_width": 8.56, "per_area_of_the_cross_section_per_fOhm_m2": 0.593, "the_bulk's_per_fOhm_m2": 0.426, "over_the_bulk's": 1.39, "quanta_with_the_chemical_potential_shifted_by_eV": {"-0.2": 8.64, "-0.1": 8.79, "+0.1": 7.36, "+0.2": 5.6}, "conductivity_over_the_bulk's_if_all_states_had_one_lifetime": 0.971}}, "density_of_states_at_the_chemical_potential_per_eV_and_atom_of_the_conductor": 0.467, "the_bulk's_density_of_states": 0.217, "work_function_eV": 4.63, "excess_energy_eV_per_atom": 0.243, "excess_energy_per_nominal_surface_J_m2": 1.65}, "PBEsol": {"lengths_scaled_by": 0.9982, "ballistic_conductance_along": {"[10-1]": {"in_quanta_of_2e2_over_h_per_nm_of_width": 8.69, "per_area_of_the_cross_section_per_fOhm_m2": 0.604, "the_bulk's_per_fOhm_m2": 0.423, "over_the_bulk's": 1.43, "quanta_with_the_chemical_potential_shifted_by_eV": {"-0.2": 8.45, "-0.1": 8.77, "+0.1": 7.3, "+0.2": 5.53}, "conductivity_over_the_bulk's_if_all_states_had_one_lifetime": 0.948}, "[1-21]": {"in_quanta_of_2e2_over_h_per_nm_of_width": 8.58, "per_area_of_the_cross_section_per_fOhm_m2": 0.596, "the_bulk's_per_fOhm_m2": 0.437, "over_the_bulk's": 1.36, "quanta_with_the_chemical_potential_shifted_by_eV": {"-0.2": 8.58, "-0.1": 8.79, "+0.1": 7.26, "+0.2": 5.53}, "conductivity_over_the_bulk's_if_all_states_had_one_lifetime": 0.948}}, "density_of_states_at_the_chemical_potential_per_eV_and_atom_of_the_conductor": 0.479, "the_bulk's_density_of_states": 0.233, "work_function_eV": 4.58, "excess_energy_eV_per_atom": 0.248, "excess_energy_per_nominal_surface_J_m2": 1.69}, "RPBE": {"lengths_scaled_by": 1.0138, "ballistic_conductance_along": {"[10-1]": {"in_quanta_of_2e2_over_h_per_nm_of_width": 8.55, "per_area_of_the_cross_section_per_fOhm_m2": 0.585, "the_bulk's_per_fOhm_m2": 0.42, "over_the_bulk's": 1.39, "quanta_with_the_chemical_potential_shifted_by_eV": {"-0.2": 8.11, "-0.1": 8.62, "+0.1": 6.88, "+0.2": 5.34}, "conductivity_over_the_bulk's_if_all_states_had_one_lifetime": 0.908}, "[1-21]": {"in_quanta_of_2e2_over_h_per_nm_of_width": 8.43, "per_area_of_the_cross_section_per_fOhm_m2": 0.577, "the_bulk's_per_fOhm_m2": 0.434, "over_the_bulk's": 1.33, "quanta_with_the_chemical_potential_shifted_by_eV": {"-0.2": 8.25, "-0.1": 8.66, "+0.1": 6.81, "+0.2": 5.33}, "conductivity_over_the_bulk's_if_all_states_had_one_lifetime": 0.908}}, "density_of_states_at_the_chemical_potential_per_eV_and_atom_of_the_conductor": 0.511, "the_bulk's_density_of_states": 0.254, "work_function_eV": 4.44, "excess_energy_eV_per_atom": 0.207, "excess_energy_per_nominal_surface_J_m2": 1.36}, "PBEsol+SOC": {"lengths_scaled_by": 0.9982, "ballistic_conductance_along": {"[10-1]": {"in_quanta_of_2e2_over_h_per_nm_of_width": 8.45, "per_area_of_the_cross_section_per_fOhm_m2": 0.587, "the_bulk's_per_fOhm_m2": 0.422, "over_the_bulk's": 1.39, "quanta_with_the_chemical_potential_shifted_by_eV": {"-0.2": 8.33, "-0.1": 8.42, "+0.1": 7.18, "+0.2": 5.45}, "conductivity_over_the_bulk's_if_all_states_had_one_lifetime": 0.934}, "[1-21]": {"in_quanta_of_2e2_over_h_per_nm_of_width": 8.41, "per_area_of_the_cross_section_per_fOhm_m2": 0.584, "the_bulk's_per_fOhm_m2": 0.436, "over_the_bulk's": 1.34, "quanta_with_the_chemical_potential_shifted_by_eV": {"-0.2": 8.46, "-0.1": 8.5, "+0.1": 7.19, "+0.2": 5.5}, "conductivity_over_the_bulk's_if_all_states_had_one_lifetime": 0.934}}, "density_of_states_at_the_chemical_potential_per_eV_and_atom_of_the_conductor": 0.487, "the_bulk's_density_of_states": 0.234}}, "agreement_on_the_conductance_per_area": {"[10-1]": {"range_across_methods_as_percent_of_their_mean": 3, "it_is": "above the bulk's in every method"}, "[1-21]": {"range_across_methods_as_percent_of_their_mean": 3, "it_is": "above the bulk's in every method"}}, "inside_the_film": {"about": "In r²SCAN. The shares of the conductance along [10-1] weigh each state by its projections on the atoms' spheres, which favour d orbitals.", "layers": 13, "spacings_of_the_top_layers_in_the_bulk_and_here_A": [[0.86, 0.85], [0.86, 0.658], [0.86, 1.041]], "percent_of_the_conductance_by_layer_from_the_top": [["Al", 4.8], ["Rh", 18.2], ["Al", 2.0], ["Rh", 11.6], ["Al", 1.2], ["Rh", 11.4], ["Al", 1.5], ["Rh", 11.4], ["Al", 1.2], ["Rh", 11.6], ["Al", 2.0], ["Rh", 18.2], ["Al", 4.8]]}, "structure_in_r²SCAN": {"repeat_A": [[4.2107, 0.0, 0.0], [2.1054, 3.6466, 0.0]], "currents'_directions": {"[10-1]": [1.0, 0.0, 0.0], "[1-21]": [0.0, -1.0, 0.0]}, "atoms_A": [["Al", 0.0, 0.0, 7.583], ["Rh", 2.105, 1.216, 8.433], ["Al", 4.211, 2.431, 9.091], ["Rh", 0.0, 0.0, 10.132], ["Al", 2.105, 1.216, 10.929], ["Rh", 4.211, 2.431, 11.795], ["Al", 0.0, 0.0, 12.65], ["Rh", 2.105, 1.216, 13.505], ["Al", 4.211, 2.431, 14.371], ["Rh", 0.0, 0.0, 15.168], ["Al", 2.105, 1.216, 16.209], ["Rh", 4.211, 2.431, 16.867], ["Al", 0.0, 0.0, 17.717]]}, "run_times": ["r²SCAN relaxation of a bulk crystal, in VASP, 4 runs (1 to 2 atoms): 12 to 41 s each on 16 vCPUs (AMD EPYC, Intel Xeon).", "r²SCAN bands of a bulk crystal, in VASP (2 atoms): 330 s on 16 vCPUs (AMD EPYC).", "PBEsol relaxation of a bulk crystal, in VASP, 4 runs (1 to 2 atoms): 6 to 13 s each on 16 vCPUs (AMD EPYC).", "PBEsol bands of a bulk crystal, in VASP (2 atoms): 99 s on 16 vCPUs (AMD EPYC).", "RPBE relaxation of a bulk crystal, in VASP, 4 runs (1 to 2 atoms): 6 to 17 s each on 16 vCPUs (AMD EPYC, Intel Xeon).", "RPBE bands of a bulk crystal, in VASP (2 atoms): 109 s on 16 vCPUs (AMD EPYC).", "PBEsol bands with spin–orbit coupling of a bulk crystal, in VASP (2 atoms): 433 s on 16 vCPUs (AMD EPYC).", "PBEsol relaxation of a film, in VASP, 2 runs (13 atoms): 134 to 423 s each on 16 vCPUs (AMD EPYC).", "r²SCAN relaxation of a film, in VASP (13 atoms): 295 s on 16 vCPUs (AMD EPYC).", "r²SCAN single point of a film, in VASP, 2 runs (13 atoms): 346 to 850 s each on 16 vCPUs (AMD EPYC, Intel Xeon).", "r²SCAN bands of a film, in VASP (13 atoms): 5,038 s on 16 vCPUs (AMD EPYC).", "r²SCAN single point of a bulk crystal, in VASP, 2 runs (1 to 2 atoms): 20 to 68 s each on 16 vCPUs (AMD EPYC, Intel Xeon).", "PBEsol bands of a film, in VASP (13 atoms): 2,409 s on 16 vCPUs (Intel Xeon).", "PBEsol single point of a bulk crystal, in VASP, 2 runs (1 to 2 atoms): 5 to 27 s each on 16 vCPUs (AMD EPYC, Intel Xeon).", "RPBE bands of a film, in VASP (13 atoms): 1,601 s on 16 vCPUs (AMD EPYC).", "RPBE single point of a bulk crystal, in VASP, 2 runs (1 to 2 atoms): 32 to 37 s each on 16 vCPUs (AMD EPYC).", "PBEsol bands with spin–orbit coupling of a film, in VASP (13 atoms): 9,882 s on 16 vCPUs (AMD EPYC)."]}